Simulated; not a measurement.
{"formula": "Tl2HoErSe4", "space_group": "P2/m", "property": "refractive index and optical absorption", "method": {"name": "r²SCAN+rVV10 by independent particles, moved to HSE06's gap, without excitons, local fields, phonons or spin–orbit coupling", "program": "our DFT code", "known_error": "We have no test with 4f electrons held in the core, and in our tests on 54 other crystals with direct gaps over 1.2 eV, it missed the refractive index measured below the gap by 3% on average."}, "notes": ["If p, d or f levels of Tl form a band edge, spin–orbit coupling mixes them, which can brighten a weak or forbidden transition, though not one that parity forbids. The 4f electrons of Ho and Er are held in the core, so every transition from or to them is missing, and the real crystal can absorb light below these onsets.", "The onsets share the error of HSE06's gap. In our tests on six semiconductors with 4f electrons in the core, HSE06's gap was narrower than the measured one, mostly an edge of absorption, by 0.35 eV on average and by up to 0.6.", "Coordinates of k are in the reciprocal axes of the conventional cell.", "The remaining notes are on the crystal's structure and ground state.", "Ho and Er are calculated as trivalent, with their 4f electrons held in the core, so those moments and levels are left out. Their PAW files are pslibrary's, regenerated with an added f projector that was set by agreement with VASP.", "The gap in r²SCAN+rVV10 is typically 20 to 30% too narrow, by our tests.", "With spin–orbit coupling a gap in r²SCAN+rVV10 is usually too narrow, so it needn't be nearer the real one than the gap without.", "The ground state's values with spin–orbit coupling are our DFT code's without it, plus the changes that VASP finds in r²SCAN, since our DFT code can't add it with our PAW files that hold 4f electrons in the core."], "caution": "Some of these results are doubtful; see the notes after them.", "structure": {"cell": {"a": 7.101, "b": 4.1, "c": 8.055, "beta": 107.09}, "sites": [["Tl", "1a", 0, 0, 0], ["Tl", "1e", 0.5, 0.5, 0], ["Ho", "1f", 0, 0.5, 0.5], ["Er", "1g", 0.5, 0, 0.5], ["Se", "2m", 0.2358, 0, 0.7045], ["Se", "2n", 0.2663, 0.5, 0.296]], "relaxed_in": "r²SCAN+rVV10", "starting_structure": "a calculated one from the Alexandria database"}, "values": {"refractive_index_at_long_wavelengths": 2.73, "electronic_permittivity": 7.45, "refractive_index_at_589_nm": 2.97, "refractive_index_at_589_nm_by_polarisation": {"along b": 2.92, "along a": 2.92, "perpendicular to the ab plane": 3.06}, "birefringence_at_long_wavelengths": 0.107, "birefringence_at_589_nm": 0.137, "abbe_number": null, "onset_of_direct_absorption_at_1_per_μm_eV": 2.98, "onset_above_band_gap_eV": 1.33, "onset_of_direct_absorption_at_10_per_μm_eV": 3.45, "direct_absorption_at_589_nm_per_μm": 0, "efficiency_of_an_ideal_solar_cell_0.5_μm_thick_by_direct_absorption_percent": 2.8}, "ground_state": {"method": "r²SCAN+rVV10", "program": "our DFT code", "energy_above_hull_meV_per_atom": 0, "magnetic_order_without_4f_moments": "none"}, "notes_on_the_results": {"notes": ["Every transition is moved up by 0.32 eV, which makes the least direct gap 1.84 eV, as in HSE06. The band gap in HSE06 is 1.64 eV, and without phonons nothing is absorbed between the two.", "The transition across r²SCAN+rVV10's least direct gap, at the zone-boundary point k = (0, 0, 0.5), is forbidden or nearly so: its Kane energy 2|p|²/m is under 0.01 eV. The first transition at that point whose mean Kane energy is 1 eV or more lies 0.83 eV higher.", "Direct absorption that is under 1 per μm, but can still matter in a thick piece, begins at the least direct gap of 1.84 eV.", "The polarisations' onsets lie close together: their spread, from where one reaches 1 per μm to where all do, is 0.07 eV.", "Up to 9 eV, the mean ε₂, smoothed by 0.1 eV, has peaks of 15 at 4.0 eV and 16 at 4.6 eV.", "The mean index rises by 0.2212 from 656 to 486 nm, for an Abbe number of 8.9, which doesn't count, since the crystal absorbs at or near those wavelengths.", "Sunlight (AM1.5G) offers 24.3 mA/cm² above the band gap of 1.64 eV, of which a film 500 nm thick on a mirror, with no reflection at its front, absorbs 2.4 by direct transitions. With only the radiative loss of a perfect absorber with that gap, a film's efficiency would be 2.8%.", "Spin–orbit coupling, which is left out, narrows the least direct gap by an estimated 0.06 eV, and may move the onsets by as much.", "The remaining notes are on the crystal's structure and ground state.", "The ground state's band edges weren't searched for again with spin–orbit coupling, so its gap with that may be too wide."]}, "run_times": {"this_property": ["Our DFT code, HSE06 single point with band energies (8 atoms, 72 k-points, bands at 4 k-points): 3.7 min on 16 vCPUs (Intel Xeon).", "Our DFT code, r²SCAN+rVV10 single point with independent-particle optics (8 atoms, 72 k-points, 107 bands, k·p interpolation between the k-points): 2.6 min on 4 vCPUs (Intel Xeon).", "Our DFT code, r²SCAN+rVV10 single point with independent-particle optics (8 atoms, 72 k-points, 1 k-point for the optics, 26 empty bands): 50 s on 4 vCPUs (Intel Xeon).", "Together these used 73 vCPU-minutes."]}}